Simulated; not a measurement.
{"formula": "Zr2Ir3Ga9", "space_group": "Cmcm", "property": "Mössbauer parameters", "of": {"nucleus": "193Ir"}, "method": {"name": "r²SCAN", "program": "dft", "known_error": "These runs use's own PAW data, which differ from the ground state's."}, "notes": ["Spin–orbit coupling is left out, which can move the gradients at and beside Ir. In our tests it moved some heavy elements' by next to nothing, and Bi's in Bi₂Se₃ by over half.", "Where the asymmetry is near 1, the signs and Vzz's axis say little."], "values": {"sites": {"Ir1": {"isomer_shift_mm_per_s": -0.44, "quadrupole_splitting_mm_per_s": -1.35, "Vzz_1e21_V_per_m2": -8.74, "asymmetry": 0.08, "Vzz_axis": "at 45° to its shortest bond (to Ga)"}, "Ir2": {"isomer_shift_mm_per_s": -0.39, "quadrupole_splitting_mm_per_s": 0.83, "Vzz_1e21_V_per_m2": 4.81, "asymmetry": 0.87, "Vzz_axis": "at 42° to its shortest bond (to Ga)"}}, "mean_isomer_shift_mm_per_s": -0.41}, "structure": {"cell": {"a": 12.885, "b": 7.438, "c": 9.235}, "sites": [["Zr", "8g", 0.1633, 0.1671, 0.25], ["Ir", "4a", 0, 0, 0], ["Ir", "8e", 0.3278, 0, 0], ["Ga", "4c", 0, 0.8731, 0.25], ["Ga", "8f", 0, 0.3318, 0.0735], ["Ga", "8g", 0.1065, 0.5577, 0.25], ["Ga", "16h", 0.1681, 0.1658, 0.5803]], "relaxed_in": "r²SCAN", "starting_structure": "a guess, made by putting other elements into another crystal's structure, and relaxing or resizing it with learned potentials"}, "ground_state": {"method": "r²SCAN", "program": "dft", "energy_above_hull_meV_per_atom": 0, "magnetic_order": "none"}, "notes_on_the_results": {"notes": ["The parameters are for atoms at rest. Velocities are for the γ ray of 73 keV. The splitting has the sign of eQVzz, for the ground level's tabulated quadrupole moment Q of +751 mb (Stone, IAEA, INDC(NDS)-0833, 2021). A site's number counts its element's sites in the structure's order.", "By Löwdin's projections in the DFT code, Ir1's d orbitals hold 8.11 electrons, and dxy + dx²−y² − (dxz + dyz)/2 − dz² is −0.01, with z along the axis of Vzz; Ir2's d orbitals hold 8.11 electrons, and dxy + dx²−y² − (dxz + dyz)/2 − dz² is +0.01, with z along the axis of Vzz. These counts move charge from anions to cations, so they compare only between sites with like neighbours, and to about 0.03 electron. A positive imbalance makes Vzz more positive, but uneven p orbitals, which aren't counted, often outweigh it.", "The isomer shift is against Ir metal, from the density at the nucleus by a straight line that is fitted to the measured shifts of 7 sites. So few sites make the known error itself unsure, and five of them are complex ions, which we calculated in salts of our own choice."]}, "run_times": {"this_property": ["r²SCAN single point with electric field gradients (28 atoms, 240 k-points): 3.1 min on 4 vCPUs (Intel Xeon).", "r²SCAN single point with electric field gradients on a coarser k-mesh as a check (28 atoms, 144 k-points): 2.5 min on 4 vCPUs (Intel Xeon).", "r²SCAN single point (28 atoms, 240 k-points): 52 s on 16 vCPUs (Intel Xeon).", "Together these used 36 vCPU-minutes."]}}